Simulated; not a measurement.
{"formula": "Li2Fe2O(PO4)2F", "space_group": "P1", "property": "relaxed structure and formation energy", "method": {"name": "r²SCAN+U (U = 2.5 eV on Fe)", "program": "dft", "known_error": "On oxides and halides with a U in our tests, it missed measured formation enthalpies by 0.03 eV per atom and volumes by 1% on average. Its competing phases and elements may have used any of our builds. Put on one zero, their energies agreed within 0.13 meV per atom in nine of ten, but about one magnetic run in fifty ended in another state."}, "notes": ["The hull is built from a list of measured and predicted phases of these elements, in the same method. Most of those were relaxed by a learned potential and then loosely by DFT, which in a few left the potential's cell as it was.", "The energies of the metals with a U, and of O₂, F₂ and Cl₂, each have a shift that is fitted to measured formation enthalpies.", "In our tests on fluorides of Cr and Co, the method favoured the metal's higher valence by about 0.2 eV per metal atom, which bears on the energy above the hull.", "A label such as Li1 counts that element's sites, in the structure's order.", "The formation energy is relative to bcc Li, Fe's fitted energy, black P (measured enthalpies usually start from red P or else from white P, which lies higher), O₂'s fitted energy and F₂'s fitted energy.", "Our list of phases has no other structure of this formula, so none was compared.", "Its gap is called direct or indirect in the zone of the magnetic cell, which is twice as large as the crystal's primitive cell and folds its bands.", "In our tests on oxides, the gap in r²SCAN with a U missed measured ones by 0.5 eV on average, and was about as often too wide as too narrow.", "r²SCAN+U can choose the wrong magnetic order, or give one to a crystal that really has none."], "caution": "Some of these results are doubtful; see the notes after them.", "values": {"formation_energy_eV_per_atom": -2.258, "energy_above_hull_meV_per_atom": 56, "band_gap_eV": 0.72, "gap_is_direct": false, "least_direct_gap_eV": 0.74, "density_g_per_cm3": 3.41, "volume_Å3_per_atom": 10.66, "magnetic_order": "antiferromagnetic", "kind_of_order_is_decided_in_this_method": true, "net_moment_μB_per_formula_unit": 0.0, "dimensions_of_bonding": 3, "is_polar": true, "nearest_neighbours_Å": {"P–O": 1.53, "Fe–O": 1.76, "Li–F": 1.92, "Li–O": 1.96}, "neighbours": {"Li1": "1 F at 1.92 Å and 5 O (4 at 2.06 to 2.18 and 1 at 2.71 Å)", "Li2": "6 O (5 at 1.96 to 2.31 and 1 at 2.84 Å) [1 more O at 3.25 Å]", "Fe1 and Fe2": "5 O at 1.76 to 2.05 Å and 1 F at 1.95 to 2.02 Å [FeO₅F octahedron, uneven bonds, angles 83 to 95°]", "P1 and P2": "4 O at 1.53 to 1.55 Å", "O1, O2, O4 and O5": "1 P at 1.53 to 1.55 Å, 1 Fe at 1.97 to 2.03 Å and 1 Li at 2.00 to 2.17 Å", "O3": "1 P at 1.53 Å, 1 Fe at 1.94 Å (P–O–Fe 150°) and 1 Li at 2.31 Å", "O6": "1 P at 1.55 Å, 1 Fe at 1.99 Å and 2 Li at 2.06 and 2.84 Å", "O7": "2 Fe at 1.76 and 1.88 Å and 1 Li at 1.96 Å", "O8": "1 P at 1.55 Å, 1 Fe at 2.05 Å and 2 Li at 2.16 and 2.18 Å", "O9": "1 P at 1.53 Å, 1 Fe at 1.96 Å (P–O–Fe 139°) and 1 Li at 2.71 Å", "F": "1 Li at 1.92 Å and 2 Fe at 1.95 and 2.02 Å"}, "shortest_distances_of_other_pairs_Å": {"Li–P": 2.7, "Li–Fe": 2.87, "Li–Li": 3.35, "Fe–Fe": 3.4}, "lowest_mixture_of_other_formulas": [{"formula": "LiFe(PO4)F", "space_group": "P-1", "share_of_atoms": 0.5, "formation_energy_eV_per_atom": -2.458, "structure_is_from": "the Materials Project"}, {"formula": "Li3Fe2(PO4)3", "space_group": "P2_1/c", "share_of_atoms": 0.417, "formation_energy_eV_per_atom": -2.391, "structure_is_from": "the Materials Project"}, {"formula": "Fe2O3", "space_group": "R-3c", "share_of_atoms": 0.052, "formation_energy_eV_per_atom": -1.703, "structure_is_from": "the Materials Project"}, {"formula": "O2", "share_of_atoms": 0.031}], "energy_above_that_mixture_meV_per_atom": 56}, "structure": {"cell": {"a": 5.169, "b": 5.288, "c": 7.08, "alpha": 107.21, "beta": 107.63, "gamma": 98.03}, "sites": [["Li", "1a", 0, 0, 0], ["Li", "1a", 0.4719, 0.7536, 0.5269], ["Fe", "1a", 0.7429, 0.3869, 0.3179], ["Fe", "1a", 0.7424, 0.3902, 0.7986], ["P", "1a", 0.0718, 0.0232, 0.5647], ["P", "1a", 0.4256, 0.7531, 0.054], ["O", "1a", 0.0598, 0.7194, 0.4557], ["O", "1a", 0.1238, 0.6225, 0.8964], ["O", "1a", 0.3785, 0.1438, 0.7156], ["O", "1a", 0.4268, 0.0578, 0.1456], ["O", "1a", 0.4979, 0.6323, 0.23], ["O", "1a", 0.6362, 0.7232, 0.9384], ["O", "1a", 0.641, 0.4462, 0.5391], ["O", "1a", 0.8748, 0.0467, 0.6924], ["O", "1a", 0.9923, 0.1579, 0.3988], ["F", "1a", 0.8568, 0.3177, 0.0723]], "relaxed_in": "r²SCAN+U (U = 2.5 eV on Fe)", "before_relaxation": {"source": "a calculated one from the Materials Project", "space_group": "P1", "cell": {"a": 5.236, "b": 5.371, "c": 7.303, "alpha": 106.05, "beta": 107.69, "gamma": 98.22}, "sites": [["Li", "1a", 0, 0, 0], ["Li", "1a", 0.4778, 0.7709, 0.5953], ["Fe", "1a", 0.7282, 0.3809, 0.3021], ["Fe", "1a", 0.7457, 0.3914, 0.7959], ["P", "1a", 0.0564, 0.0183, 0.5528], ["P", "1a", 0.4172, 0.7482, 0.0393], ["O", "1a", 0.0465, 0.717, 0.4604], ["O", "1a", 0.1119, 0.6283, 0.8896], ["O", "1a", 0.3688, 0.1434, 0.6886], ["O", "1a", 0.4208, 0.0457, 0.1367], ["O", "1a", 0.4873, 0.6072, 0.1979], ["O", "1a", 0.6148, 0.7247, 0.9157], ["O", "1a", 0.6254, 0.4497, 0.5379], ["O", "1a", 0.8776, 0.0513, 0.6902], ["O", "1a", 0.9725, 0.146, 0.3873], ["F", "1a", 0.8509, 0.3128, 0.059]]}}, "notes_on_the_results": {"notes": ["DFT reaches this structure both by itself and after a learned potential has taken the relaxation's first steps. No distortion of lower symmetry was looked for, except any that an order of spins or orbitals brings, so the crystal may be unstable against one.", "The crystal's relaxation moved far from the starting structure.", "Through its 5 O and 1 F, Li1 shares edges with 1 Li, 3 Fe and 1 P, and corners with 1 Fe and 3 P. Through its 6 O, Li2 shares edges with 1 Li, 3 Fe and 1 P, and corners with 1 Fe and 3 P. Through its 5 O and 1 F, Fe1 shares edges with 2 Li, and corners with 2 Li, 2 Fe (Fe–O/F–Fe 136 to 139°) and 4 P. Through its 5 O and 1 F, Fe2 shares edges with 4 Li, and corners with 2 Fe (Fe–O/F–Fe 136 to 139°) and 4 P. Through its 4 O, each P shares an edge with 1 Li, and corners with 3 Li and 4 Fe.", "Occupations of the d shells' natural orbitals, out of 1 for each spin, with U = 2.5 eV on Fe: Fe1, majority 1.00, 0.99 × 3, 0.80 and minority 0.29, 0.25, 0.18, 0.12, 0.10; Fe2, majority 1.00 × 2, 0.99 × 2, 0.94 and minority 0.23 × 2, 0.12, 0.10, 0.09.", "The electrons with a U may settle in several states, and this is the lowest that a search found in this cell."]}, "run_times": {"relaxation_and_ground_state": ["The learned potential PET-OMat, first guess at the structure, which DFT may not use (16 atoms): 16 s on 4 vCPUs (AMD EPYC).", "r²SCAN+U single point, 38 runs: from 11 s (16 atoms, 144 k-points, spin-polarised, light settings) to 4.4 min (32 atoms, 180 k-points, spin-polarised) on 16 vCPUs, summing to 24 min.", "r²SCAN+U search for the lowest filling of the orbitals, 3 runs (spin-polarised, light settings): from 45 s to 73 s (both of those: 16 atoms, 18 k-points) on 4 vCPUs (Intel Xeon), summing to 2.7 min.", "r²SCAN+U relaxation, 6 runs (spin-polarised): from 45 s (16 atoms, 120 k-points, 9 steps) to 2.2 min (32 atoms, 64 k-points, 11 steps) on 16 vCPUs (Intel Xeon), summing to 7.8 min.", "r²SCAN+U single point with band energies, 3 runs (32 atoms, 120 k-points, spin-polarised): from 87 s (bands at 45 k-points) to 4.2 min (bands at 204 k-points) on 16 vCPUs (Intel Xeon), summing to 7.7 min.", "Together these used 11 vCPU-hours."]}}